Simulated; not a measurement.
{"formula": "Co2TiSn", "space_group": "Fm-3m", "property": "relaxed structure and ground state", "method": {"name": "LAK", "program": "VASP 6.6.1", "in_general": "The crystal is relaxed with density functional theory in VASP, a plane-wave PAW code, using LAK, a meta-GGA functional, with spin. DFT starts from a learned potential's guess (PET-MAD or PET-OMat) where that lies near the starting structure, and from the starting structure too where the guess goes far. A few collinear magnetic orders are tried wherever a moment survives, and the relaxation keeps the starting symmetry unless such an order lowers it. All this is at 0 K, for perfectly ordered crystals, without zero-point energy, spin–orbit coupling, a Hubbard U or long-range dispersion forces. VASP gives the energies, forces and stresses, and our own optimiser moves the atoms and the cell, with the stress corrected for the finite cutoff."}, "structure": {"cell": {"a": 6.176}, "sites": [["Co", "8c", 0.25, 0.25, 0.25], ["Ti", "4a", 0, 0, 0], ["Sn", "4b", 0.5, 0.5, 0.5]], "relaxed_in": "LAK", "starting_structure": "a measured one from the Crystallography Open Database", "before_relaxation": {"space_group": "Fm-3m", "cell": {"a": 6.076}, "sites": [["Co", "8c", 0.25, 0.25, 0.25], ["Ti", "4a", 0, 0, 0], ["Sn", "4b", 0.5, 0.5, 0.5]]}}, "values": {"volume_Å3_per_atom": 14.72, "density_g_per_cm3": 8.02, "formation_energy_eV_per_atom": -0.215, "band_gap_eV": 0.0, "magnetic_order": "ferrimagnetic", "net_spin_moment_μB_per_formula_unit": 2.0, "largest_atomic_spin_moment_μB": 1.49}, "measured": ["Measured at an unlisted temperature: a = 6.076 Å (Journal of Magnetism and Magnetic Materials 30, 374, 1983; COD 1525529). The relaxed volume is 5.0% larger."], "notes_on_the_results": {"notes": ["Relaxed Co₂TiSn: space group Fm-3m, 4 atoms in the primitive cell, 14.72 Å³ per atom, 8.02 g/cm³", "Neighbours: Co has 4 Ti at 2.67 Å, 4 Sn at 2.67 Å and 6 Co at 3.09 Å. Ti has 8 Co at 2.67 Å and 6 Sn at 3.09 Å. Sn has 8 Co at 2.67 Å and 6 Ti at 3.09 Å.", "Formation energy: −0.215 eV per atom, from ferromagnetic fcc Co (space group Fm-3m; LAK puts this form 66 meV per atom lower than hcp Co), ω-Ti (space group P6/mmm, ferrimagnetic in LAK, unlike the real metal; LAK puts this form 16 meV per atom lower than hcp Ti) and grey Sn (space group Fd-3m).", "Magnetism: ferrimagnetic, with a net moment of 2.00 μB per formula unit (μ₀M = 0.396 T). The moments within atomic spheres, whose radii are about 0.4 of each atom's shortest bond and so grow with it, are Co 1.49, Ti −0.52, Sn 0.03 μB.", "This is the lowest state found from nine collinear starts. On the structure relaxed from parallel spins, rougher runs with fewer k-points give the states these energies in meV per Co, by the share of Co–Co pairs that are opposed: parallel on Co with Ti opposed, 0; 1/6 at 3.09 Å, +37; 1/3 at 3.09 Å, +92; half at 3.09 Å, +115; all at 3.09 Å, +330. With each relaxed and with the full k-points, the best other state whose large spins aren't parallel lies 30 meV per Co higher. The best other state turns over less often than the simplest orders do, as with two layers up and two down, or unevenly, as with one spin in four. The lowest of those simplest orders lies at +89 meV per Co with the full k-points. The list leaves out further states, from +143 up.", "Band gap (LAK): none, so it is a metal. Its electrons could fill whole bands, but these overlap the next by at least 0.91 eV. The density of states at the Fermi level, averaged over about 0.1 eV, is 0.19 per eV per atom. Its spin polarisation is 100%, in favour of the majority spin. It is a half-metal: the minority spin has a gap of 1.07 eV, with the Fermi level 0.21 eV above the gap's lower edge."]}, "run_times": {"this_calculation": ["VASP, LAK single point, 11 runs (light settings): from 35 s (4 atoms, 432 k-points) to 54 min (16 atoms, 128 k-points, spin-polarised) on 4 vCPUs, summing to 1.8 h.", "VASP, LAK single point, 3 runs (spin-polarised): from 14 min (8 atoms, 392 k-points) to 30 min (16 atoms, 196 k-points) on 16 vCPUs, summing to 58 min.", "The learned potential PET-OMat, finite-difference Hessian to precondition DFT's relaxation, 7 runs: from 9 s (4 atoms) to 12 s (8 atoms) on 4 vCPUs (AMD EPYC), summing to 77 s.", "VASP, LAK relaxation (4 atoms, 7×7×7 k-mesh, spin-polarised, 4 steps): 8.1 min on 4 vCPUs (AMD EPYC).", "VASP, LAK relaxation, 6 runs (spin-polarised): from 4.4 min (4 atoms, 12×12×12 k-mesh, 3 steps) to 3.0 h (16 atoms, 196 k-points, 7 steps) on 16 vCPUs, summing to 5.2 h.", "VASP, LAK single point with band energies (4 atoms, 12×12×12 k-mesh, bands at 80 k-points, spin-polarised): 6.8 min on 16 vCPUs (AMD EPYC).", "Together these used 108 vCPU-hours."]}}